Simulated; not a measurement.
{"step": "Me-amd* → CH3NC(CH3)NCH2* + H*", "abbreviations": {"Me-amd": "N,N'-dimethylacetamidinate, C4H9N2"}, "face": "Ir(111)", "about": "Part of a network of reactions for the thermal atomic layer deposition of Ir on itself. The slab was cut from the crystal at rev-vdW-DF2's lattice (a = 3.859 Å), and is 11.1 Å thick, with its lowest 67% of atoms held. In rev-vdW-DF2's tests of this slab with Cl, CO and an adatom, a finer k-mesh than the energies' moved an energy of adsorption by up to 0.02 eV (1.0%), a wider cell (where the site was the same) by 0.05 eV (2.3%), and more held layers by 0.06 eV (2.9%), where the percentages are of those energies' mean size.", "method": "Plane-wave PAW DFT in our DFT code. rev-vdW-DF2 made the structures and vibrations, from starts that learned potentials proposed, and r²SCAN+rVV10, optB88-vdW and RPBE are single points on those structures. optB88-vdW is close kin to rev-vdW-DF2, so their agreement shows little, and RPBE has no dispersion, so it binds large fragments too weakly. A star marks what is adsorbed. Each fragment is alone in its cell on a clean face, where a film that grows is crowded and rough. Energies are electronic, with no zero-point energy unless they say so. The slab is Ir96, with its lowest 64 atoms held, in a cell of 1.03 nm² by 30 Å, with a dipole correction. Its k-mesh is 2×2 shifted for structures and 3×3 shifted for energies, which are extrapolated from a Gaussian smearing of 0.2 eV. Each energy had a search for lower electronic states. rev-vdW-DF2's also tested for a magnet, and the other methods have spin only where it found one. Wavenumbers are with the slab held still, so by the reduced mass the stretch of a bond to one of its atoms is too low, by up to about half where that atom is much the lighter. Reactants and products are each at their lowest found, and apart, from runs that aren't among those timed here. Atoms count as bonded within 1.22 times the sum of their covalent radii plus 0.1 Å, and hollows of different stacking aren't told apart.", "search": "The learned potential PET-MAD began 18 scans and 40 guesses with the bonds half made, and refined the lowest, which it also tried at 24 other places. Another learned potential climbed from 32 copies of the lowest tops. DFT tried 3 of the lowest paths, and a lower one may exist. Moves between sites and conformers are taken to be faster than the step. One calculator jumped between all these structures, which is the likely cause of any warning on its trajectory's energy.", "known_errors": ["Against 15 barriers of small molecules on Ru, Rh, Ir and NiAl, derived from measurements (three are those of functionals that match molecular beams, one of them RPBE), the mean absolute error was 0.41 eV (46% of the mean size) in rev-vdW-DF2, 0.50 (55%) in r²SCAN+rVV10, 0.35 (39%) in optB88-vdW and 0.16 (18%) in RPBE. On average rev-vdW-DF2 put the 7 from the gas 0.56 eV (77%) too low, the 5 splittings on the surface 0.29 eV (31%) too low and the 3 recombinations 0.28 eV (22%) too high. In rev-vdW-DF2, 29 differences between them of over 0.2 eV (0.87 on average) were 58% off, and 86% had the right sign. So rev-vdW-DF2 missed our pass mark (0.2 eV and 25%, with differences under 50% off and 85% right in sign). RPBE met it. Trends between faces are barely tested. No measured case had a halogen, a precursor or a large ligand, or was on Mo or a silicide.", "A random 162 steps were searched again on PET-MAD alone, about three times as hard and from another seed. In rev-vdW-DF2 its top was over 0.1 eV lower (about 14% of a typical barrier) in 24, and that much higher in 11. Only 10 of the lower ones were converged saddles that lead to the products, and those were at most 0.5 eV lower.", "As a test of the program alone, VASP made r²SCAN+rVV10 single points on the same structures for 1099 steps of smaller fragments without spin. Its barriers differed from our DFT code's by a mean 0.004 eV (0.6% of their mean size), and by at most 0.03."], "outcome": "The top is a saddle that was converged on DFT's forces, with a negative curvature along its mode. DFT relaxations from its two sides gave the structures before and after it. Those could stop at 0.05 eV/Å, so either may be a shelf and no true minimum.", "top_above_the_reactants_eV": {"rev-vdW-DF2": 0.68, "r²SCAN+rVV10": 0.63, "optB88-vdW": 0.82, "RPBE": 0.92, "range": "0.29 eV, 38% of their mean size (0.19 eV without RPBE)"}, "reaction_energy_eV": {"rev-vdW-DF2": -0.35, "r²SCAN+rVV10": -0.44, "optB88-vdW": -0.25, "RPBE": -0.11, "range": "0.33 eV, 115% of their mean size (0.19 eV without RPBE)", "signs": "agree"}, "rates": {"about": "By transition-state theory, at kT/h over the highest in free energy of the top and the two sides, with no tunnelling, diffusion or count of equivalent paths. Where two fragments meet, a constant is per site, and is to be multiplied by both coverages. The adsorbate's atoms vibrate harmonically on a rigid slab, with imaginary modes and those under 50 cm⁻¹ raised to that, which understates the entropy of what is loosely bound.", "°C": [200, 300, 400], "forward": {"rev-vdW-DF2_zero_point_change_to_the_top_eV": -0.15, "rev-vdW-DF2_prefactor_over_the_top_at_300_°C_per_s": "4.9e+12", "log10_rate_constant_per_s": {"rev-vdW-DF2": [7.0, 8.0, 8.8], "r²SCAN+rVV10": [7.5, 8.5, 9.2], "optB88-vdW": [5.5, 6.8, 7.7], "RPBE": [4.4, 5.9, 7.0], "range": [3.1, 2.6, 2.2], "range_without_RPBE": [2.0, 1.7, 1.5]}}, "backward": {"rev-vdW-DF2_zero_point_change_to_the_top_eV": -0.02, "rev-vdW-DF2_prefactor_over_the_top_at_300_°C_per_s": "7.2e+12", "log10_rate_constant_per_s": {"rev-vdW-DF2": [2.1, 4.0, 5.3], "r²SCAN+rVV10": [1.7, 3.7, 5.1], "optB88-vdW": [1.6, 3.6, 5.0], "RPBE": [2.0, 3.9, 5.3], "range": [0.5, 0.4, 0.3], "range_without_RPBE": [0.5, 0.4, 0.3]}}}, "in_rev-vdW-DF2": {"apart": {"Me-amd*": "N to 1 Ir (×2)", "CH3NC(CH3)NCH2*": "C to 1 Ir; N to 2 Ir; N to 1 Ir", "H*": "H to 1 Ir"}, "along_the_path": {"before": {"eV_against_the_top_on_the_structures_mesh": -0.41, "parting_C12–H13_Å": 1.11, "bonded": "N to 1 Ir; N to 2 Ir"}, "top": {"eV_against_the_top_on_the_structures_mesh": 0.0, "parting_C12–H13_Å": 1.41, "bonded": "N to 1 Ir; N to 2 Ir; C to 1 Ir; H to 1 Ir"}, "after": {"eV_against_the_top_on_the_structures_mesh": -0.84, "parting_C12–H13_Å": 2.63, "bonded": "N to 1 Ir; N to 2 Ir; C to 1 Ir; H to 3 Ir"}}, "at_the_top": {"bonds_to_the_slab_Å": {"N5–Ir(s)": [2.06], "N11–Ir(s)": [2.16, 2.19], "C12–Ir(s)": [2.29], "H13–Ir(s)": [1.65]}, "own_bonds_Å": {"C1–N5": 1.46, "N5–C6": 1.31, "C6–C7": 1.5, "C6–N11": 1.4, "N11–C12": 1.46}, "bader_charge_e": -0.17, "bader_charges_e": {"C1": 0.33, "N5": -1.08, "C6": 0.98, "C7": 0.03, "N11": -0.99, "C12": 0.21}, "work_function_eV": {"clean": 5.75, "with_it": 3.86}, "d_band_centre_of_the_bonded_atoms_when_clean_eV": -2.13, "largest_move_of_a_slab_atom_Å": 0.12, "wavenumbers_cm-1": "696i 66 86 96 107 164 181 253 276 277 309 356 420 514 535 579 696 823 865 943 1002 1013 1083 1117 1130 1152 1209 1255 1353 1377 1401 1406 1419 1426 1458 1557 1999 2892 2917 2947 2969 3006 3015 3020 3069", "structure_Å": "C1 0.00 0.00 3.01; H2 -0.25 -0.99 2.59; H3 -0.92 0.61 3.00; H4 0.36 -0.13 4.04; N5 1.00 0.61 2.14; C6 2.01 1.29 2.63; C7 2.20 1.60 4.09; H8 1.26 1.56 4.64; H9 2.90 0.89 4.55; H10 2.62 2.60 4.20; N11 2.95 1.78 1.72; C12 4.12 2.50 2.21; H13 5.40 2.44 1.63; H14 4.62 1.92 3.01; H15 3.90 3.52 2.57; Ir(s) 0.76 0.48 0.10; Ir(s) 3.51 0.48 0.05; Ir(s) 2.13 2.86 0.03; Ir(s) 4.94 2.87 0.10"}}, "run_times": ["a search for a fragment's poses with the learned potential PET-MAD (111 atoms): 631 s on 16 vCPUs (AMD EPYC).", "a search for a step's saddles with the learned potential PET-MAD (111 atoms): 1,665 s on 16 vCPUs (AMD EPYC).", "rev-vdW-DF2 search for a saddle and its ends in our DFT code, with the learned potential PET-MAD choosing the steps (111 atoms): 1,622 s on 16 vCPUs (AMD EPYC).", "rev-vdW-DF2 relaxation of a slab in our DFT code (96 atoms): 58 s on 16 vCPUs (AMD EPYC).", "rev-vdW-DF2 single point on a slab in our DFT code, with a search for lower electronic states, 3 runs (96 to 111 atoms): 37 to 492 s each on 16 vCPUs (AMD EPYC).", "r²SCAN+rVV10 single point on a slab in our DFT code, with a search for lower electronic states, 2 runs (96 to 111 atoms): 255 to 276 s each on 16 vCPUs (AMD EPYC).", "optB88-vdW single point on a slab in our DFT code, with a search for lower electronic states, 2 runs (96 to 111 atoms): 70 to 100 s each on 16 vCPUs (AMD EPYC).", "RPBE single point on a slab in our DFT code, with a search for lower electronic states, 2 runs (96 to 111 atoms): 52 to 227 s each on 16 vCPUs (AMD EPYC, Intel Xeon).", "searches for saddles and their ends with a learned potential, and not DFT (111 atoms): 21 s on one shared H100.", "rev-vdW-DF2 force constants of an adsorbate by finite differences in our DFT code, 3 runs (111 atoms): 772 to 1,957 s each on 16 vCPUs (AMD EPYC, Intel Xeon)."]}